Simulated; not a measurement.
{"formula": "MgRu2Al2", "space_group": "P4/mbm", "property": "electric field gradients and quadrupole couplings", "method": {"name": "r²SCAN", "program": "dft", "known_error": "In our tests on 74 crystals, 83 quadrupole couplings of various elements lay typically 10% from the measured ones, and within 25% four times in five, though small ones can be far off."}, "notes": ["The gradients are for atoms at rest. Vzz is the tensor's principal value of largest size. A coupling is the size of eQVzz/h, for the isotope's tabulated quadrupole moment Q (Stone, IAEA, INDC(NDS)-0833, 2021)."], "caution": "Some of these results are doubtful; see the notes after them.", "structure": {"cell": {"a": 6.917, "c": 3.047}, "sites": [["Mg", "2a", 0, 0, 0], ["Ru", "4h", 0.1617, 0.6617, 0.5], ["Al", "4g", 0.3676, 0.8676, 0]], "relaxed_in": "r²SCAN", "starting_structure": "a calculated one from the Alexandria database"}, "values": {"sites": {"Mg": {"Vzz_1e21_V_per_m2": 0.69, "asymmetry": 0.0, "isotope": "25Mg", "quadrupole_coupling_size_MHz": 3.34, "highest_NQR_line_MHz": 1.0}, "Ru": {"Vzz_1e21_V_per_m2": -6.92, "asymmetry": 0.01, "isotope": "101Ru", "quadrupole_coupling_size_MHz": 77.0, "highest_NQR_line_MHz": 23.1}, "Al": {"Vzz_1e21_V_per_m2": -0.58, "asymmetry": 0.48, "Vzz_axis": "at right angles to c (towards a neighbouring Al)", "isotope": "27Al", "quadrupole_coupling_size_MHz": 2.04, "highest_NQR_line_MHz": 0.587}}}, "ground_state": {"method": "r²SCAN", "program": "dft", "energy_above_hull_meV_per_atom": 82, "magnetic_order": "none"}, "notes_on_the_results": {"notes": ["By Löwdin's projections, Al's p orbital along the axis of Vzz holds 0.77 electrons, and the two across it 0.80 each on average. These counts move charge from anions to cations, so they compare only between sites with like neighbours, and to about 0.03 electron. In our tests an imbalance of under 0.2 electron followed the gradient poorly.", "At Mg and Ru, a coarser mesh of k-points may change the gradient by up to a quarter, or by 0.04 × 10²¹ V/m² where it is small."]}, "run_times": {"this_property": ["r²SCAN single point with electric field gradients (10 atoms, 2,592 k-points): 14 s on 16 vCPUs (AMD EPYC).", "r²SCAN single point with electric field gradients (10 atoms, 1,274 k-points): 14 s on 4 vCPUs (AMD EPYC).", "r²SCAN single point (10 atoms, 550 k-points): 13 s on 4 vCPUs (AMD EPYC).", "Together these used 5.5 vCPU-minutes."]}}